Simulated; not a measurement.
{"formula": "Ba2La3NpN6", "space_group": "C2/m", "property": "relaxed structure and formation energy", "method": {"name": "r²SCAN", "program": "dft", "known_error": "On compounds of Pa to Cm in our tests, with or without rVV10, it missed over 50 measured formation enthalpies by 0.07 to 0.08 eV per atom and 147 volumes by 2.2% on average."}, "notes": ["A learned potential took the relaxation's first steps, and DFT finished it. No distortion of lower symmetry was looked for, except any that an order of spins or orbitals brings, so the crystal may be unstable against one.", "The values with spin–orbit coupling rest on a further run, with no atom moved and the spins started along c. All the others leave it out. With Pa to Cm we haven't tested the coupling's effect on the formation energy against measurement, and it can differ much between functionals and between programs.", "The hull is built from a list of measured and predicted phases of these elements, in the same method. Most of those were relaxed by a learned potential and then loosely by DFT, which in a few left the potential's cell as it was.", "In our tests the cohesive energies of Th to Cm missed by up to 1 eV per atom.", "The states at the Fermi level are averaged over about 0.1 eV.", "A label such as La1 counts that element's sites, in the structure's order.", "The formation energy is relative to bcc Ba, double hcp La, α-Np and N₂ molecules.", "Our list of phases has no other structure of this formula, so none was compared.", "A partly filled 5f shell has several states in r²SCAN, and a calculation can end in one that is up to 0.1 eV per atom above the lowest, with another gap and another ranking of the magnetic orders. In our tests, r²SCAN's volumes for metals with moments on uranium, plutonium or americium ran from 6% too small to 15% too large.", "The moments on neptunium are the spins alone, without the orbital moment, which opposes the spin and is usually as large or larger. The real moments on neptunium, and their order, may be quite different, and in many such metals they vanish.", "Neptunium has no stable isotope, so this crystal is radioactive.", "r²SCAN can give a metal moments that are too large, or that the real one lacks, and can choose the wrong order."], "caution": "Some of these results are doubtful; see the notes after them.", "structure": {"cell": {"a": 6.528, "b": 11.711, "c": 6.365, "beta": 110.03}, "sites": [["Ba", "4g", 0, 0.1697, 0], ["La", "2c", 0, 0, 0.5], ["La", "4h", 0, 0.3503, 0.5], ["Np", "2b", 0, 0.5, 0], ["N", "4i", 0.2969, 0, 0.2679], ["N", "8j", 0.2036, 0.3753, 0.2248]], "relaxed_in": "r²SCAN", "before_relaxation": {"source": "a calculated one from the Alexandria database", "space_group": "C2/m", "cell": {"a": 6.537, "b": 11.8, "c": 6.374, "beta": 109.89}, "sites": [["Ba", "4g", 0, 0.1698, 0], ["La", "2c", 0, 0, 0.5], ["La", "4h", 0, 0.3511, 0.5], ["Np", "2b", 0, 0.5, 0], ["N", "4i", 0.2998, 0, 0.2661], ["N", "8j", 0.2033, 0.3766, 0.2264]]}}, "values": {"formation_energy_eV_per_atom": -1.279, "energy_above_hull_meV_per_atom": 59, "cohesive_energy_eV_per_atom": 5.36, "band_gap_eV": 0.0, "states_at_fermi_level_per_eV_per_atom": 0.39, "unenhanced_sommerfeld_coefficient_mJ_per_K2_per_mol_of_atoms": 0.91, "density_g_per_cm3": 7.36, "volume_Å3_per_atom": 19.05, "magnetic_order": "ferromagnetic", "kind_of_order_is_decided_in_this_method": false, "net_moment_μB_per_formula_unit": 1.59, "formation_energy_with_spin_orbit_eV_per_atom": -1.296, "band_gap_with_spin_orbit_eV": 0.0, "states_at_fermi_level_with_spin_orbit_per_eV_per_atom": 0.41, "dimensions_of_bonding": 3, "is_polar": false, "nearest_neighbours_Å": {"Np–N": 2.15, "La–N": 2.38, "Ba–N": 2.82}, "neighbours": {"Ba": "6 N (2 at 2.82, 2 at 2.88 and 2 at 2.89 Å) [BaN₆ octahedron, angles 67 to 101°]", "La1": "6 N (4 at 2.57 and 2 at 2.81 Å), 2 Np at 3.70 Å and 4 La at 3.70 Å [LaN₆ octahedron, angles 69 to 111°]", "La2": "6 N (2 at 2.38, 2 at 2.55 and 2 at 3.39 Å), 6 La at 3.51 to 4.10 Å, 2 Np at 3.63 Å and 4 Ba (2 at 3.70 and 2 at 3.82 Å)", "Np": "6 N (4 at 2.15 and 2 at 2.49 Å) and 6 La (4 at 3.63 and 2 at 3.70 Å) [NpN₆ octahedron, uneven bonds, angles 84 to 96°]", "N1": "3 La (2 at 2.38 and 1 at 2.81 Å), 1 Np at 2.49 Å and 2 Ba at 2.89 Å", "N2": "1 Np at 2.15 Å, 3 La (1 at 2.55, 1 at 2.57 and 1 at 3.39 Å) and 2 Ba at 2.82 and 2.88 Å"}, "shortest_distances_of_other_pairs_Å": {"Ba–Ba": 3.77, "Ba–Np": 3.82}, "lowest_mixture_of_other_formulas": [{"formula": "Ba4NpN4", "space_group": "P-1", "share_of_atoms": 0.375, "formation_energy_eV_per_atom": -0.969, "structure_is_by_analogy": true}, {"formula": "LaN", "space_group": "I4mm", "share_of_atoms": 0.333, "formation_energy_eV_per_atom": -1.531, "structure_is_from": "our own calculations"}, {"formula": "La2NpN4", "space_group": "Pbam", "share_of_atoms": 0.292, "formation_energy_eV_per_atom": -1.592, "structure_is_from": "Alexandria"}], "energy_above_that_mixture_meV_per_atom": 59}, "notes_on_the_results": {"notes": ["Through its 6 N, Ba shares edges with 3 Ba, 6 La and 3 Np, and corners with 6 La. Through its 6 N, each La shares edges with 4 Ba, 6 La and 2 Np, and corners with 4 Ba and 2 Np. Through its 6 N, Np shares edges with 6 Ba and 6 La, and corners with 6 La.", "The LaN in the mixture lies 12 meV per atom below a measured form, which is in space group Fm-3m (COD 1537959).", "The magnetic order is undecided, since the lowest states are too close to rank with confidence.", "Its Fermi level lies about 0.5 eV above a gap of about 0.7 eV, with 1 electron between them for every 12 atoms. DFT can miss strong correlation in the 5f bands of neptunium, so the real states at the Fermi level may be quite different."]}, "run_times": {"relaxation_and_ground_state": ["The learned potential PET-OMat, first guess at the structure, which DFT may not use (12 atoms): 6 s on 4 vCPUs (Intel Xeon).", "r²SCAN single point (12 atoms, 36 k-points, spin-polarised): 59 s on 4 vCPUs (Intel Xeon).", "r²SCAN single point, 19 runs: from 19 s (12 atoms, 6×6×6 k-mesh, light settings) to 11 min (24 atoms, 108 k-points, spin-polarised, light settings) on 16 vCPUs, summing to 58 min.", "r²SCAN single point (48 atoms, 60 k-points, spin-polarised, light settings): 6.4 min on 32 vCPUs (Intel Xeon).", "r²SCAN relaxation, 3 runs (spin-polarised): from 6.2 min (12 atoms, 192 k-points, 9 steps) to 12 min (24 atoms, 105 k-points, 8 steps) on 16 vCPUs (Intel Xeon), summing to 25 min.", "r²SCAN single point with band energies (12 atoms, 432 k-points, bands at 276 k-points, spin-polarised): 4.2 min on 16 vCPUs (Intel Xeon).", "r²SCAN single point with density of states (12 atoms, 100 k-points, 800-point k-mesh for the density of states, spin-polarised): 48 s on 16 vCPUs (Intel Xeon).", "r²SCAN+SOC single point with density of states (12 atoms, 100 k-points, 800-point k-mesh for the density of states): 6.2 min on 16 vCPUs (Intel Xeon).", "Together these used 29 vCPU-hours."]}}